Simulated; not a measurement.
{"formula": "FrCuUTe3", "space_group": "Cmcm", "property": "magnetic ground state among collinear orders", "method": {"name": "r²SCAN+rVV10", "program": "dft", "known_error": "On compounds of Ce, Yb and the actinides in our tests, it told rightly whether a magnet has a net moment or is an antiferromagnet in 29 of 41, and gave moments to 30 of 43 that have no magnetic order."}, "notes": ["The moments are spins alone, and a site's is that within a sphere whose radius is about 0.4 of its atom's shortest bond.", "A label such as Te1 counts that element's sites, in the structure's order.", "The values with spin–orbit coupling rest on a further run, with no atom moved and the spins started along c. All the others leave it out. A small change in an actinide's spin doesn't show that the coupling matters little.", "Nearly all the compounds of Fr from which the hull is built are copies of like elements' compounds, so a missing competing phase is likelier than usual.", "A partly filled 5f shell has several states in r²SCAN, and a calculation can end in one that is up to 0.1 eV per atom above the lowest, with another gap and another ranking of the magnetic orders.", "The moments on uranium are the spins alone, without the orbital moment, which opposes the spin and is usually as large or larger. The real moments on uranium, and their order, may be quite different, or they may vanish.", "With moments on an open 5f shell, the gap in r²SCAN+rVV10 was typically one to two thirds of HSE06's in our tests, both without spin–orbit coupling, which may narrow them.", "With spin–orbit coupling a gap in r²SCAN+rVV10 is usually too narrow, so it needn't be nearer the real one than the gap without."], "caution": "Some of these results are doubtful; see the notes after them.", "values": {"magnetic_order": "antiferromagnetic", "kind_of_order_is_decided_in_this_method": true, "net_moment_μB_per_formula_unit": 0.0, "site_moments_μB": {"U": [2.17, -2.17], "Te1": [0.05, -0.05]}, "with_spin_orbit": {"sizes_of_spin_moments_μB": {"U": 2.03}}, "without_it_on_the_same_k_points": {"sizes_of_spin_moments_μB": {"U": 2.17}}, "list_of_orders": [{"order": "the ground state's order (spins opposed in all of the U–U pairs at 4.34 Å, none at 5.73 Å and half at 8.84 Å)", "energy_meV_per_magnetic_atom": -6.0}, {"order": "spins opposed in all of the U–U pairs at 4.34 Å, half at 5.73 Å and half at 8.84 Å", "energy_meV_per_magnetic_atom": -2.7}, {"order": "spins opposed in none of the U–U pairs at 4.34 Å, none at 5.73 Å and all at 8.84 Å", "energy_meV_per_magnetic_atom": -0.3}, {"order": "parallel spins", "energy_meV_per_magnetic_atom": 0}, {"order": "spins opposed in all of the U–U pairs at 4.34 Å, all at 5.73 Å and half at 8.84 Å", "energy_meV_per_magnetic_atom": 0.5}]}, "structure": {"cell": {"a": 4.342, "b": 17.133, "c": 11.471}, "sites": [["Fr", "4c", 0, 0.259, 0.25], ["Cu", "4c", 0, 0.5345, 0.25], ["U", "4a", 0, 0, 0], ["Te", "4c", 0, 0.9445, 0.25], ["Te", "8f", 0, 0.3796, 0.562]], "relaxed_in": "r²SCAN+rVV10", "starting_structure": "a guess, made by putting other elements into another crystal's structure, with its cell estimated from like compounds, by learned potentials and a fit to DFT's volumes"}, "ground_state": {"method": "r²SCAN+rVV10", "program": "dft", "energy_above_hull_meV_per_atom": 0}, "notes_on_the_results": {"notes": ["By their coarse meshes of k-points, the list's energies can be several meV off.", "Spins are opposed in all of the U–U pairs at 4.34 Å and in none at 5.74 Å. The spins form alternating (110) layers, 4.2 Å apart. The pairs that Te bridges at over 140° are U–Te–U at 5.74 Å (143°), all parallel.", "This is the lowest state found from ten collinear starts. The list's distances and energies, per U, are from rougher runs with fewer k-points, on the structure relaxed from parallel spins. With the two compared states relaxed and with the full k-points, this state lies 6.1 meV per U below parallel spins. The list leaves out further states, from +38 up.", "The ground state's band edges weren't searched for again with spin–orbit coupling, so its gap with that may be too wide."]}}